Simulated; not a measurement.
{"formula": "Sr2AgRuO6", "space_group": "R3", "property": "phonon spectrum", "method": {"name": "harmonic phonons by finite displacements in r²SCAN", "program": "The DFT code for the forces and phonopy 4.13 for the dynamical matrices, with our own scripts for the force constants, their interpolation and the sums", "known_error": "In our tests on crystals that r²SCAN makes magnetic metals, the highest optical frequency at Γ, without any longitudinal shift, was typically 4% from the measured one and at worst 19% (12 crystals), but it gave a stable ferromagnet (hcp Co) a large imaginary mode in two programs. Those tests had phonopy's usual interpolation, and not this one, which hasn't been tested against measurement. It's least sure for the softest sound waves, which it can make too stiff or too soft, and so for the displacements, above all in layers, chains or molecules."}, "notes": ["The force constants are from frozen waves at 4 distinct wavevectors, on a superlattice that is at least 11 Å across.", "The sums over the modes are given whether or not the crystal survives to each temperature, and leave out anharmonicity, thermal expansion and the spins' part.", "The forces are those of its calculated ferrimagnetic order at 0 K.", "The k-points can move a metal's low modes far: in our tests a denser mesh raised one by half in one metal, and made a large imaginary one real in another.", "The spectrum is that of this magnetic state, and weak moments that the real metal lacks could hide an instability.", "An instability that the Fermi surface causes between the calculated wavevectors could be missed, as could a weak one to a uniform strain.", "The Debye temperature is that of a Debye spectrum with the same mean frequency, and can lie far from the usual one, which rests on the sound waves.", "Wavevectors q are in the reciprocal axes of the conventional cell.", "The remaining notes are on the crystal's structure and ground state.", "r²SCAN can choose the wrong magnetic order, or give one to a crystal that really has none."], "caution": "Some of these results are doubtful; see the notes after them.", "values": {"has_imaginary_modes": false, "highest_frequency_cm-1": 630, "optical_frequencies_at_gamma_cm-1": [101, 101, 108, 128, 128, 135, 152, 156, 156, 193, 193, 210, 210, 235, 289, 300, 300, 340, 369, 420, 420, 460, 460, 526, 575, 575, 598], "frequencies_at_zone_boundary_cm-1": {"q = (1/2, 0, 1/2)": [43, 50, 69, 78, 92, 101, 123, 134, 137, 152, 164, 169, 184, 204, 222, 240, 257, 293, 298, 334, 352, 371, 428, 436, 454, 475, 488, 570, 593, 617], "q = (0, 0, 3/2)": [44, 44, 70, 78, 78, 80, 142, 144, 144, 174, 174, 179, 202, 202, 240, 240, 259, 307, 314, 314, 367, 387, 418, 418, 450, 450, 519, 564, 564, 630], "q = (0, 1/2, 1)": [53, 60, 70, 80, 85, 103, 110, 119, 126, 149, 154, 182, 199, 210, 227, 245, 255, 299, 322, 327, 351, 382, 411, 430, 468, 482, 515, 563, 573, 588]}, "dispersion_cm-1": {"(ζ, 0, 0)": {"ζ = 0": [0, 0, 0, 101, 101, 108, 128, 128, 135, 152, 156, 156, 193, 193, 210, 210, 235, 289, 300, 300, 340, 369, 420, 420, 460, 460, 526, 575, 575, 598], "ζ = 3/4*": [42, 51, 82, 86, 92, 102, 120, 129, 137, 154, 168, 179, 199, 206, 231, 240, 254, 294, 311, 333, 346, 382, 415, 427, 451, 473, 511, 562, 579, 611], "ζ = 3/2": [53, 60, 70, 80, 85, 103, 110, 119, 126, 149, 154, 182, 199, 210, 227, 245, 255, 299, 322, 327, 351, 382, 411, 430, 468, 482, 515, 563, 573, 588]}, "(ζ, ζ, 0)": {"ζ = 0": [0, 0, 0, 101, 101, 108, 128, 128, 135, 152, 156, 156, 193, 193, 210, 210, 235, 289, 300, 300, 340, 369, 420, 420, 460, 460, 526, 575, 575, 598], "ζ = 1/3*": [40, 62, 68, 74, 87, 92, 115, 131, 142, 153, 158, 178, 197, 206, 232, 242, 255, 288, 327, 328, 342, 373, 422, 429, 470, 477, 500, 568, 585, 596], "ζ = 1/2": [53, 60, 70, 80, 85, 103, 110, 119, 126, 149, 154, 182, 199, 210, 227, 245, 255, 299, 322, 327, 351, 382, 411, 430, 468, 482, 515, 563, 573, 588]}, "(0, 0, ζ)": {"ζ = 0": [0, 0, 0, 101, 101, 108, 128, 128, 135, 152, 156, 156, 193, 193, 210, 210, 235, 289, 300, 300, 340, 369, 420, 420, 460, 460, 526, 575, 575, 598], "ζ = 3/4*": [28, 34, 78, 94, 95, 98, 111, 133, 146, 158, 162, 179, 188, 200, 227, 231, 247, 297, 301, 321, 348, 379, 414, 419, 445, 470, 523, 559, 576, 614], "ζ = 3/2": [44, 44, 70, 78, 78, 80, 142, 144, 144, 174, 174, 179, 202, 202, 240, 240, 259, 307, 314, 314, 367, 387, 418, 418, 450, 450, 519, 564, 564, 630]}}, "density_of_states": {"bin_width_cm-1": 40, "percent_of_modes": [1, 10, 12, 12, 8, 8, 6, 6, 7, 3, 7, 6, 4, 0, 8, 2]}, "mean_frequency_cm-1": 271, "mean_frequency_by_element_cm-1": {"Ag": 143, "Sr": 121, "Ru": 228, "O": 349}, "debye_temperature_of_the_mean_frequency_K": 520, "widest_gap_cm-1": 32, "branch_groups": [{"branches": 17, "range_cm-1": [0, 259], "kinetic_energy_percent": {"O": 37, "Sr": 34, "Ag": 17, "Ru": 12}}, {"branches": 5, "range_cm-1": [287, 387], "kinetic_energy_percent": {"O": 83, "Ru": 12}}, {"branches": 2, "range_cm-1": [411, 436], "kinetic_energy_percent": {"O": 97}}, {"branches": 3, "range_cm-1": [443, 526], "kinetic_energy_percent": {"O": 96}}, {"branches": 3, "range_cm-1": [558, 630], "kinetic_energy_percent": {"O": 92}}], "zero_point_energy_meV_per_atom": 50.4, "vibrational_free_energy_meV_per_atom": {"50 K": 50, "100 K": 47, "200 K": 33, "298 K": 10, "600 K": -99, "1000 K": -302}, "vibrational_entropy_J_per_K_mol_atoms": {"50 K": 2.9, "100 K": 8.4, "200 K": 18.5, "298 K": 26.3, "600 K": 42.1, "1000 K": 54.5}, "isochoric_heat_capacity_J_per_K_mol_atoms": {"50 K": 5.2, "100 K": 11.0, "200 K": 17.9, "298 K": 21.0, "600 K": 23.8, "1000 K": 24.5}, "isochoric_specific_heat_at_298_K_J_per_g_K": 0.438, "mean_on_site_force_constant_N_per_m": {"Ag": 164, "Sr": 98, "Ru": 432, "O": 138}, "rms_displacement_along_one_axis_at_298_K_Å": {"Ag": 0.093, "Sr": 0.114, "Ru": 0.081, "O": 0.124}, "rms_displacement_along_one_axis_at_0_K_Å": {"Ag": 0.038, "Sr": 0.046, "Ru": 0.034, "O": 0.066}, "rms_displacement_by_axis_at_298_K_Å": {"Ag": {"c": 0.092, "perpendicular to c": 0.093}, "Sr": {"c": 0.115, "perpendicular to c": 0.114}, "Ru": {"c": 0.08, "perpendicular to c": 0.081}, "O": {"c": 0.127, "perpendicular to c": 0.122}}}, "structure": {"cell": {"a": 5.796, "c": 13.63}, "sites": [["Ag", "3a", 0, 0, 0], ["Sr", "3a", 0, 0, 0.2524], ["Sr", "3a", 0, 0, 0.7505], ["Ru", "3a", 0, 0, 0.5062], ["O", "9b", 0.0428, 0.6025, 0.2634], ["O", "9b", 0.1087, 0.353, 0.1032]], "relaxed_in": "r²SCAN", "starting_structure": "a calculated one from the Alexandria database"}, "ground_state": {"method": "r²SCAN", "program": "dft", "energy_above_hull_meV_per_atom": 71, "magnetic_order": "ferrimagnetic"}, "notes_on_the_results": {"notes": ["For the interpolation, each force constant is shared among its pair's periodic images, with weights that fall as the seventh power of their distance, and the shares are then adjusted to meet Born and Huang's conditions of rotational invariance and zero stress. That leaves the modes at the superlattice's own wavevectors as they were calculated.", "With so small a gap the electrons are smeared by 0.15 eV, as a metal's are, which can put some of them across it.", "The band gap in r²SCAN is too small for Born charges, so the LO–TO splitting is left out near Γ, and the top of each band of modes may be too low. So may the highest frequency, and any gap between the bands may be too wide or not be real.", "The zone's boundary is listed only where a wave doubles the cell. The softest mode there has 51% of its kinetic energy on Sr, 25% on O and 21% on Ag, and moves the atoms mostly perpendicular to c. O moves furthest.", "It's calculated as a metal, without LO–TO splitting, so if the real crystal has a gap, the top of each band of modes may be too low.", "The dispersion's lines are in the reciprocal axes of the conventional cell, and run from Γ up to the wave that doubles the primitive cell. A point with * is interpolated, which is least sure for the lowest branches, and can make a real mode imaginary, or an imaginary one real. Without the LO–TO splitting, its longitudinal modes may be too low at ζ = 0, and any interpolated point is less sure.", "The remaining notes are on the crystal's structure and ground state.", "Without a U, the gap in r²SCAN of a compound with moments on an open d shell can be several times too narrow.", "The ground state leaves out spin–orbit coupling, which is strong on Ru, and can change or remove the moments, and with them the order and any gap."]}, "run_times": {"this_property": ["r²SCAN single point, 93 runs (spin-polarised): from 19 s (10 atoms, 8×8×8 k-mesh) to 2.6 min (20 atoms, 256 k-points) on 16 vCPUs (Intel Xeon), summing to 2.3 h.", "phonopy, phonon spectrum and thermal properties from given force constants (10 atoms): 2 s on 4 vCPUs (AMD EPYC).", "phonopy, phonon spectrum and thermal properties from given force constants (10 atoms): 2 s on 1 vCPU (Intel Xeon).", "phonopy, phonon density of states from given force constants (10 atoms): 1 s on 1 vCPU (Intel Xeon).", "phonopy, phonon dispersion from given force constants (10 atoms): 1 s on 1 vCPU (Intel Xeon).", "Together these used 37 vCPU-hours."]}}